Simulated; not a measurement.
{"formula": "CsEuP4O12", "space_group": "P2_1/c", "property": "magnetic ordering temperature, exchange couplings and magnons", "method": {"name": "r²SCAN+U (U = 5.4 eV on Eu) linear response, with a classical Monte Carlo", "program": "The DFT code and UppASD 6.0.2", "known_error": "Our tests had too few crystals with such spins to give its error."}, "notes": ["These values belong to the calculated collinear order, which may well not be the real one, and another order would have others.", "The spins are turned slightly, with all the electrons free to relax, and the energy is mapped on E = −Σ J e·e over pairs of unit vectors, so a positive J favours parallel spins.", "The response is on a k-mesh of 24 points, with 732 empty bands and a smearing of 0.05 eV.", "The Curie–Weiss temperature is much rougher than an ordering temperature, and can have the wrong sign where couplings compete.", "With the same couplings, quantum spins S would have mean-field and Curie–Weiss temperatures (S + 1)/S times as large as these classical ones.", "The model leaves out the spins' dipolar energy, which matters where they order at a few kelvin.", "With a U the couplings and magnons may still be too strong. Classical spins order too low, which can hide that in the temperature.", "The remaining notes are on the crystal's structure and ground state.", "r²SCAN puts Eu's filled 4f levels too high, which narrows the gap of a compound of divalent Eu or closes it, and its volume can be 5% too small. It also binds trivalent Eu too weakly, by about 0.6 eV for each Eu atom beyond its usual error, in our test against measurement.", "Beside the open 4f shell of trivalent Ce, Eu or Yb, the gap in r²SCAN usually opens at the 4f levels, and was 4 to 8 times too narrow in our tests on five oxides.", "r²SCAN can choose the wrong magnetic order, or give one to a crystal that really has none."], "caution": "Some of these results are doubtful; see the notes after them.", "values": {"curie_temperature_K": null}, "structure": {"cell": {"a": 10.412, "b": 8.983, "c": 12.955, "beta": 123.75}, "sites": [["Cs", "4e", 0.2241, 0.0621, 0.0408], ["Eu", "4e", 0.3172, 0.7255, 0.8182], ["P", "4e", 0.0312, 0.0283, 0.2851], ["P", "4e", 0.1999, 0.6058, 0.0259], ["P", "4e", 0.3258, 0.1744, 0.3667], ["P", "4e", 0.3857, 0.0931, 0.7413], ["O", "4e", 0.0436, 0.5432, 0.9046], ["O", "4e", 0.0767, 0.5819, 0.7247], ["O", "4e", 0.1242, 0.5968, 0.2939], ["O", "4e", 0.1594, 0.1583, 0.3467], ["O", "4e", 0.1627, 0.7085, 0.096], ["O", "4e", 0.2666, 0.0496, 0.5991], ["O", "4e", 0.2787, 0.2075, 0.757], ["O", "4e", 0.3001, 0.6624, 0.9861], ["O", "4e", 0.3707, 0.0332, 0.3346], ["O", "4e", 0.4209, 0.5388, 0.3225], ["O", "4e", 0.4287, 0.2457, 0.4897], ["O", "4e", 0.4832, 0.6773, 0.7459]], "relaxed_in": "r²SCAN", "starting_structure": "a measured one from the Crystallography Open Database"}, "ground_state": {"method": "r²SCAN", "program": "dft", "energy_above_hull_meV_per_atom": 0, "magnetic_order": "ferromagnetic", "kind_of_order_is_decided_in_this_method": false}, "notes_on_the_results": {"notes": ["None of the figures below is given as a value, since its Eu has the moment of the trivalent ion, whose real orbital moment cancels its spin, so that the real crystal may lack the model's spins on Eu.", "In this calculation it is an insulator. Its spins are Eu 6.00 μB, with what they induce around them.", "The chief couplings in meV, each with the first atom's number of such neighbours: Eu–Eu +0.01 (1 at 5.76 Å), −0.02 (2 at 7.35 Å).", "All of one atom's couplings add up to: Eu −0.01 meV. The model fades them out between 7 and 14 Å, and each sum is of the faded ones, though the chief couplings are given whole. Couplings that aren't listed change these sums markedly.", "Cooled in UppASD, the model ends in another collinear order, 0.03 meV per spin below this order. In that state the Eu–Eu pairs at 7.35 Å that are parallel in this order have a mean cosine of −1.00, and the Eu–Eu pairs at 8.69 Å that are parallel in this order have a mean cosine of −1.00.", "In a classical Monte Carlo (UppASD) the cooled state orders at 0.13 K, against 0.21 K in mean field. That state isn't the collinear order that was calculated. Couplings from small turns may not hold so far from the calculated order, so they suggest only that turning some spins would lower it. The Curie–Weiss temperature is −0.06 K for these classical spins.", "In our tests this response put near neighbours' couplings up to about 4 meV too far in favour of the order that it started from. With couplings as weak as these, that can decide whether the order is stable, and raise its temperature and its magnons' energies and speeds.", "The remaining notes are on the crystal's structure and ground state.", "Its Eu has a moment of about 6 μB, which marks it as trivalent, or nearly so. The real trivalent ion has no moment in its ground state, since its orbital moment, which is left out here, cancels its spin. r²SCAN also puts its one empty majority-spin 4f level at or just above the Fermi level, which closes any real gap or makes it far too narrow.", "The magnetic order is undecided, since the lowest states are too close to rank with confidence."]}, "run_times": {"this_property": ["r²SCAN+U single point (72 atoms, 3×3×3 k-mesh, spin-polarised, light settings): 47 s on 16 vCPUs (AMD EPYC).", "r²SCAN+U single point with exchange couplings (72 atoms, 24 k-points, spin-polarised): 24 min on 32 vCPUs (AMD EPYC).", "UppASD, classical Heisenberg Monte Carlo temperature scan with the model's ground state (4 spins and 90 couplings per cell, supercells of some thousands of spins): 32 s on 16 vCPUs (AMD EPYC).", "Together these used 13 vCPU-hours."]}}